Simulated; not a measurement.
{"formula": "HfZrCSb", "space_group": "P6_3mc", "property": "Mössbauer parameters", "of": {"nucleus": "121Sb"}, "method": {"name": "r²SCAN", "program": "dft", "known_error": "In our tests its isomer shifts missed 16 measured ones by 0.5 mm/s on average, and its quadrupole couplings missed 83 measured ones of various elements, three of them Sb's, by 10% in the median."}, "notes": ["The parameters are for atoms at rest. Velocities are for the γ ray of 37.13 keV. The coupling is eQVzz, for the ground level's tabulated quadrupole moment Q of −543 mb (Stone, IAEA, INDC(NDS)-0833, 2021).", "The isomer shift is against InSb, from the density at the nucleus by a straight line that is fitted to the measured shifts of 16 sites. In our tests that line put InSb itself at +0.47 mm/s, and not at zero. How well it ranks similar crystals hasn't been tested.", "Spin–orbit coupling is left out, which can move the gradients at and beside Hf and Sb. In our tests it moved some heavy elements' by next to nothing, and Bi's in Bi₂Se₃ by over half."], "values": {"sites": {"Sb": {"isomer_shift_mm_per_s": 0.42, "quadrupole_coupling_mm_per_s": 8.21, "Vzz_1e21_V_per_m2": -18.7, "asymmetry": 0, "Vzz_axis": "along c"}}}, "structure": {"cell": {"a": 3.438, "c": 13.824}, "sites": [["Hf", "2b", "1/3", "2/3", 0], ["Zr", "2b", "1/3", "2/3", 0.3253], ["C", "2a", 0, 0, 0.4161], ["Sb", "2b", "1/3", "2/3", 0.6614]], "relaxed_in": "r²SCAN", "starting_structure": "a calculated one from the Open Quantum Materials Database"}, "ground_state": {"method": "r²SCAN", "program": "dft", "energy_above_hull_meV_per_atom": 81, "magnetic_order": "none"}, "notes_on_the_results": {"notes": ["By Löwdin's projections, Sb's valence shell holds 1.57 s and 3.59 p electrons, of which the p orbital along the axis of Vzz holds 1.33 electrons, and the two across it 1.13 each on average. These counts move charge from anions to cations, so they compare only between sites with like neighbours, and to about 0.03 electron. In our tests an imbalance of under 0.2 electron followed the gradient poorly. In a few test crystals an s electron was worth about −19 mm/s of shift, and a p electron +1."]}, "run_times": {"this_property": ["r²SCAN single point with electric field gradients (8 atoms, 3,456 k-points): 16 s on 16 vCPUs (AMD EPYC).", "r²SCAN single point with electric field gradients (8 atoms, 1,805 k-points): 31 s on 4 vCPUs (Intel Xeon).", "r²SCAN single point (8 atoms, 784 k-points): 29 s on 4 vCPUs (AMD EPYC).", "Together these used 8.3 vCPU-minutes."]}}